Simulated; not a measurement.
{"formula": "Rb2TiSi6O15", "space_group": "Cc", "property": "electronic permittivity and Born charges", "method": {"name": "HSE06 perturbation theory, with the ions held, on the structure from r²SCAN", "program": "dft", "known_error": "In our tests of HSE06 on 19 crystals without moments, the electronic permittivity was typically 2% from the measured one, and at worst 35% too low."}, "notes": ["The indices and the reflectance, at normal incidence, hold well below the gap and above the vibrations, and the polarisability is by Clausius and Mossotti's relation. A single permittivity is a mean over directions, and the single index and the reflectance follow from the mean electronic permittivity. The principal indices are listed lowest first, and the birefringence is their spread.", "Tensors have x along a and y in the plane of a and b, and a Born tensor is that of the atom at its site's listed position, with a row for each direction of the field. An element's sites are numbered in the structure's order.", "The structure's stability wasn't tested in HSE06.", "The remaining notes are on the crystal's structure and ground state.", "In a wide-gap oxide of Ti, V, Nb, Ta, Mo or W, the gap in r²SCAN is typically 0 to 15% below the measured edge of absorption, by our tests."], "structure": {"cell": {"a": 12.765, "b": 7.346, "c": 15.123, "beta": 105.09}, "sites": [["Rb", "4a", 0, 0.1237, 0], ["Rb", "4a", 0.0167, 0.3682, 0.3319], ["Ti", "4a", 0.283, 0.2601, 0.9274], ["Si", "4a", 0.0578, 0.1787, 0.7673], ["Si", "4a", 0.2222, 0.4315, 0.5615], ["Si", "4a", 0.2359, 0.0743, 0.2778], ["Si", "4a", 0.2871, 0.0278, 0.5906], ["Si", "4a", 0.3242, 0.4488, 0.2665], ["Si", "4a", 0.4962, 0.1022, 0.0775], ["O", "4a", 0.0443, 0.3012, 0.6762], ["O", "4a", 0.0971, 0.4997, 0.5501], ["O", "4a", 0.1057, 0.0214, 0.2498], ["O", "4a", 0.1343, 0.2765, 0.8545], ["O", "4a", 0.2164, 0.2096, 0.556], ["O", "4a", 0.2374, 0.1405, 0.027], ["O", "4a", 0.2364, 0.2968, 0.2808], ["O", "4a", 0.2694, 0.4937, 0.9811], ["O", "4a", 0.2897, 0.0074, 0.1972], ["O", "4a", 0.2975, 0.4886, 0.6608], ["O", "4a", 0.2981, 0.02, 0.8716], ["O", "4a", 0.3355, 0.3819, 0.8336], ["O", "4a", 0.4148, 0.0625, 0.5914], ["O", "4a", 0.4369, 0.2398, 0.9991], ["O", "4a", 0.441, 0.3445, 0.2892]], "relaxed_in": "r²SCAN", "starting_structure": "a measured one from the Crystallography Open Database"}, "values": {"electronic_permittivity": 2.56, "refractive_index": 1.6, "principal_refractive_indices": [1.589, 1.595, 1.612], "birefringence": 0.023, "reflectance_below_the_gap": 0.053, "electronic_polarisability_Å3_per_formula_unit": 27.9, "electronic_permittivity_tensor": [[2.53, 0, 0.01], [0, 2.54, 0], [0.01, 0, 2.6]], "born_charges_e": [{"site": "Rb1", "mean": 1.26, "tensor": [[1.38, 0.15, 0.02], [0.14, 1.32, 0.04], [0, 0.04, 1.08]]}, {"site": "Rb2", "mean": 1.26, "tensor": [[1.45, 0.12, -0.05], [0.11, 1.2, -0.01], [-0.03, -0.01, 1.14]]}, {"site": "Ti", "mean": 5.05, "tensor": [[4.72, -0.21, 0.03], [0.28, 5.01, -0.41], [0.05, 0.4, 5.43]]}, {"site": "Si1", "mean": 3.4, "tensor": [[3.7, -0.07, 0.6], [0.15, 2.83, -0.19], [0.24, -0.15, 3.67]]}, {"site": "Si2", "mean": 3.53, "tensor": [[3.37, -0.1, -0.23], [0.79, 3.56, -0.56], [-0.15, -0.16, 3.65]]}, {"site": "Si3", "mean": 3.35, "tensor": [[2.97, 0.31, -0.25], [0.13, 3.62, -0.67], [-0.33, -0.17, 3.45]]}, {"site": "Si4", "mean": 3.38, "tensor": [[2.89, -0.36, -0.41], [-0.52, 3.53, 0.18], [-0.04, 0.53, 3.72]]}, {"site": "Si5", "mean": 3.56, "tensor": [[3.2, -0.65, -0.06], [0.19, 3.75, 0.25], [-0.07, 0.45, 3.74]]}, {"site": "Si6", "mean": 3.36, "tensor": [[3.66, -0.32, 0.47], [-0.04, 2.8, 0.09], [0.33, -0.07, 3.63]]}, {"site": "O1", "mean": -1.89, "tensor": [[-1.25, 0.1, -0.35], [-0.01, -1.48, 0.86], [-0.09, 0.94, -2.93]]}, {"site": "O2", "mean": -1.79, "tensor": [[-2.83, -0.18, 0.09], [-0.35, -1.3, 0.18], [0.04, 0.11, -1.23]]}, {"site": "O3", "mean": -1.69, "tensor": [[-2.04, -0.56, -0.17], [-0.47, -1.76, 0.12], [-0.11, 0.07, -1.26]]}, {"site": "O4", "mean": -1.97, "tensor": [[-2.43, -0.08, -1.16], [-0.11, -1.24, -0.21], [-1.14, -0.27, -2.25]]}, {"site": "O5", "mean": -1.84, "tensor": [[-1.3, 0.5, -0.04], [0.4, -3.01, 0.26], [-0.06, 0.12, -1.22]]}, {"site": "O6", "mean": -1.96, "tensor": [[-1.48, -0.25, 0.43], [-0.29, -1.95, 1.02], [0.44, 1.07, -2.44]]}, {"site": "O7", "mean": -1.79, "tensor": [[-1.46, -0.43, 0.12], [-0.56, -2.76, 0.09], [0.11, -0.01, -1.15]]}, {"site": "O8", "mean": -2.03, "tensor": [[-1.52, 0.54, 0.53], [0.67, -2.61, -1.04], [0.58, -1.03, -1.95]]}, {"site": "O9", "mean": -1.85, "tensor": [[-1.47, 0.12, 0.82], [0.03, -1.25, -0.09], [0.78, -0.3, -2.84]]}, {"site": "O10", "mean": -1.87, "tensor": [[-1.16, -0.16, -0.23], [-0.15, -1.33, -0.35], [-0.27, -0.47, -3.12]]}, {"site": "O11", "mean": -1.92, "tensor": [[-1.21, 0.22, 0.04], [0.12, -2.44, -1.01], [-0.01, -1.08, -2.1]]}, {"site": "O12", "mean": -2.07, "tensor": [[-1.62, -0.65, 0.75], [-0.53, -2.2, 1.13], [0.66, 1.08, -2.38]]}, {"site": "O13", "mean": -1.68, "tensor": [[-2.27, 0.27, 0.04], [0.37, -1.55, -0.1], [0.01, -0.16, -1.23]]}, {"site": "O14", "mean": -1.95, "tensor": [[-2.31, 0.36, -0.92], [0.26, -1.41, 0.43], [-0.93, 0.48, -2.13]]}, {"site": "O15", "mean": -1.88, "tensor": [[-3.01, 0.62, -0.06], [0.54, -1.35, -0.03], [-0.01, -0.06, -1.29]]}]}, "ground_state": {"method": "r²SCAN", "program": "dft", "energy_above_hull_meV_per_atom": 0, "magnetic_order": "none"}, "run_times": {"this_property": ["HSE06 single point (48 atoms, 4 k-points): 29 s on 16 vCPUs (Intel Xeon).", "HSE06 DFPT permittivity and Born charges with their ground state (48 atoms, 4 k-points, further k-points of its own for the field's response): 3.4 min on 16 vCPUs (Intel Xeon).", "Together these used 63 vCPU-minutes."]}}